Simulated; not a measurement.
{"formula": "EuCd", "space_group": "Pm-3m", "property": "optical response and colour of a metal", "method": {"name": "r²SCAN", "program": "dft", "known_error": "In our tests on 21 metals, its reflectance near 633 nm missed the measured one by 4 percentage points in the median, but by 19 to 28 in copper, TiN and AuAl₂, and in an earlier test by 38 in VN."}, "notes": ["The spectrum is that of independent particles, without local fields or spin–orbit coupling. The free electrons' damping isn't calculated, but taken as 0.1 eV. The transitions between bands are smeared by 0.1 eV, and their lifetimes, which would smooth peaks and dips, are left out.", "A reflectance is a flat surface's at normal incidence, and the colour is that of its mirror reflection in daylight. They and ε are means over polarisations. The film is free-standing and has that mean ε, and the sunlight is AM1.5G. The sphere is far smaller than the wavelength, and a value for a range is a mean over photon energy. The dip is the lowest clear local minimum from 390 to 750 nm, and its place is only rough.", "The lowest plasmon is taken as the first energy at which ε₁ rises through zero with an ε₂ under 2, or under 5 if that zero is sharp. The strongest peak of energy loss can lie far higher.", "The remaining notes are on the crystal's structure and ground state.", "r²SCAN puts Eu's filled 4f levels too high, which narrows the gap of a compound of divalent Eu or closes it, and its volume can be 5% too small.", "r²SCAN can choose the wrong magnetic order in a metal."], "caution": "Some of these results are doubtful; see the notes after them.", "values": {"unscreened_plasma_energy_of_free_electrons_eV": 3.84, "polarisation_of_plasmon_and_onset": "in the direction in which the crystal conducts best", "lowest_plasmon_eV": 6.4, "interband_onset_eV": null, "reflectance_percent": {"450 nm": 49, "550 nm": 44, "633 nm": 46, "650 nm": 48}, "permittivity_at_633_nm": {"ε1": -1.8, "ε2": 9.5}, "dip_in_reflectance": {"wavelength_nm": 570, "reflectance_percent": 44}, "interband_ε2": {"0.5 eV": 53, "0.75 eV": 44, "1 eV": 30, "1.25 eV": 22, "1.5 eV": 12, "2 eV": 9.4, "3 eV": 8.8, "5 eV": 3.6}, "plasmonic_quality_−ε1/ε2_at_633_nm": 0.19, "colour_CIELAB": {"L*": 73, "a*": 3, "b*": -5, "C*": 5}, "sunlight_absorbed_by_an_opaque_piece_percent": 42, "daylight_through_a_10_nm_film_percent": 39, "width_of_hyperbolic_range_eV": null, "absorption_of_a_small_sphere_in_water_um2_per_um3": {"400 to 700 nm": 25, "700 to 1350 nm": 8.0}, "mean_interband_ε2_from_800_to_2500_nm": 33}, "structure": {"cell": {"a": 3.907}, "sites": [["Eu", "1a", 0, 0, 0], ["Cd", "1b", 0.5, 0.5, 0.5]], "relaxed_in": "r²SCAN", "starting_structure": "a calculated one from the Materials Project"}, "ground_state": {"method": "r²SCAN", "program": "dft", "energy_above_hull_meV_per_atom": 0, "magnetic_order": "antiferromagnetic"}, "notes_on_the_results": {"notes": ["The free electrons' plasma energy is 3.84 eV (4.3 along a, 3.6 along c and 3.6 along b). The plasmon is given for light polarised in the direction in which the crystal conducts best. That polarisation's ε₁ first rises through zero at 2.10 eV, but with an ε₂ of 10 that is too damped to count as a plasmon. The lowest zero that is sharp, or has little loss, is the plasmon at 6.40 eV.", "Up to 8 eV, the mean ε₂ of the transitions between bands has local peaks of 64 at 0.6 eV, 11 at 2.6 eV and 2.9 at 6.7 eV. For light polarised in the direction in which the crystal conducts best, the ε₂ of the transitions between bands is already over 1 at 0.3 eV, the lowest energy that is looked at, so no onset is given. A clear window, in which it stays under 1 just above the plasmon, is looked for only where the plasmon lies under 5 eV.", "At 633 nm, depending on the polarisation, the reflectance runs from 44 to 47%, a contrast of 3 points.", "The absorption of a small sphere of it in water has no strong, clear peak between 0.5 and 5 eV, but rises to 140 μm² per μm³ by 5 eV. The sphere's plasmon needs ε₁ near −3.5 and a small ε₂.", "From 6.41 eV to 6.62 eV, ε₁ is negative for one polarisation and positive for another, and that is the widest of several such stretches. But to count as hyperbolic it has to be larger in size than ε₂ in both, and no such range is 0.05 eV wide. Within that stretch it comes nearest at 6.52 eV, where ε is −0.46 + 2.3i along b and 0.42 + 2.6i along a.", "These are the figures of the magnetic order that is given, and can change much with that order. The plasma energy and colour can be far off if the moments are false. Its magnetic order, with its orbitals, has less symmetry than the structure, and so adds to any difference between polarisations. Domains, or warmth, would average that part out. r²SCAN misplaces the f levels of Eu, so the transitions from or to them are unreliable.", "The order of its spins splits polarisations that the structure makes alike, so its contrast between polarisations and any hyperbolic range may owe something to that order, and aren't given as values.", "The remaining notes are on the crystal's structure and ground state.", "In its magnetic order, a distortion strains the crystal by up to 1.5%, which is averaged out in the structure that is given."]}, "run_times": {"this_property": ["r²SCAN single point with independent-particle optics (4 atoms, 1,764 k-points, 57 empty bands, spin-polarised): 43 min on 4 vCPUs (AMD EPYC)."]}}